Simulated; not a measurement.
{"formula": "KCaBO3", "space_group": "P6_3/mmc", "property": "relaxed structure and formation energy", "method": {"name": "r²SCAN", "program": "dft", "known_error": "On oxides and halides in our tests, it missed measured formation enthalpies by 0.07 eV per atom and volumes by 1% on average. Its competing phases and elements may have used any of our builds. Put on one zero, their energies agreed within 0.13 meV per atom in nine of ten, but about one magnetic run in fifty ended in another state."}, "notes": ["A learned potential took the relaxation's first steps, and DFT finished it. No distortion of lower symmetry was looked for, except any that an order of spins or orbitals brings, so the crystal may be unstable against one.", "The hull is built from a list of measured and predicted phases of these elements, in the same method. Most of those were relaxed by a learned potential and then loosely by DFT, which in a few left the potential's cell as it was.", "The formation energy is relative to bcc K, fcc Ca, α-rhombohedral B and O₂ molecules.", "Our list of phases has no other structure of this formula, so none was compared.", "The gap in r²SCAN is typically 20 to 30% too narrow, by our tests."], "values": {"formation_energy_eV_per_atom": -2.77, "energy_above_hull_meV_per_atom": 0, "cohesive_energy_eV_per_atom": 5.71, "band_gap_eV": 4.09, "gap_is_direct": true, "least_direct_gap_eV": 4.09, "density_g_per_cm3": 2.84, "volume_Å3_per_atom": 13.45, "magnetic_order": "none", "dimensions_of_bonding": 3, "is_polar": false, "nearest_neighbours_Å": {"B–O": 1.39, "Ca–O": 2.36, "K–O": 2.74}, "neighbours": {"K": "12 O (6 at 2.74 and 6 at 3.40 Å)", "Ca": "6 O at 2.36 Å [CaO₆ octahedron, angles 81 to 99°]", "B": "3 O at 1.39 Å", "O": "1 B at 1.39 Å, 2 Ca at 2.36 Å and 4 K (2 at 2.74 and 2 at 3.40 Å)"}, "shortest_distances_of_other_pairs_Å": {"K–B": 3.11, "Ca–Ca": 3.11, "K–Ca": 3.52}, "lowest_mixture_of_other_formulas": [{"formula": "KCa4(BO3)3", "space_group": "Ama2", "share_of_atoms": 0.708, "formation_energy_eV_per_atom": -3.029, "structure_is_from": "the Materials Project"}, {"formula": "K3BO3", "space_group": "P2_1/c", "share_of_atoms": 0.292, "formation_energy_eV_per_atom": -2.101, "structure_is_by_analogy": true}], "energy_above_that_mixture_meV_per_atom": -12}, "structure": {"cell": {"a": 5.476, "c": 6.213}, "sites": [["K", "2c", "1/3", "2/3", 0.25], ["Ca", "2a", 0, 0, 0], ["B", "2d", "1/3", "2/3", 0.75], ["O", "6h", 0.8129, 0.6258, 0.25]], "relaxed_in": "r²SCAN", "before_relaxation": {"source": "a calculated one from the Alexandria database", "space_group": "P6_3/mmc", "cell": {"a": 5.526, "c": 6.314}, "sites": [["K", "2c", "1/3", "2/3", 0.25], ["Ca", "2a", 0, 0, 0], ["B", "2d", "1/3", "2/3", 0.75], ["O", "6h", 0.8128, 0.6256, 0.25]]}}, "notes_on_the_results": {"notes": ["Through its 6 O, Ca shares faces with 2 Ca, and corners with 6 B. Through its 3 O, B shares corners with 6 Ca. That count leaves out K.", "The relaxed crystal is itself among the listed phases, one from Alexandria.", "No moments survive from a start with parallel spins.", "The band gap is direct, at Γ."]}, "run_times": {"relaxation_and_ground_state": ["The learned potential PET-MAD, first guess at the structure, which DFT may not use (12 atoms): 13 s on 4 vCPUs (Intel Xeon).", "r²SCAN single point, 2 runs (12 atoms): 11 s (100 k-points, spin-polarised) and 13 s (294 k-points) on 4 vCPUs (Intel Xeon).", "r²SCAN relaxation (12 atoms, 100 k-points, 6 steps): 12 s on 4 vCPUs (Intel Xeon).", "r²SCAN single point with band energies, 2 runs (12 atoms, 100 k-points): 4 s (bands at 3 k-points) and 8 s (bands at 58 k-points) on 4 vCPUs (Intel Xeon).", "Together these used 4.1 vCPU-minutes."]}}